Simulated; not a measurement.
{"formula": "BiVO4", "space_group": "I4_1/a", "property": "point defect", "of": {"defect": "V on Bi's site"}, "method": {"name": "DD-RSH-CAM supercell at one k-point, with the atoms held where r²SCAN left them after a search in PBEsol, and corrected for its size", "program": "Our DFT code for the hybrid's energies, with VASP 6.6.1 for the search and the defect's orbitals, our DFT code for the band gap and the permittivities, and pydefect 0.10.1 for the correction", "known_error": "This sort of defect wasn't checked systematically, but donors' levels deeper than 0.1 eV were 0.4 eV from measured ones on average, and anion vacancies' 0.2 eV. Those checks against measurement, and any on this hybrid's levels in the notes, took its energies from VASP, and weren't repeated with our DFT code's, which are used here."}, "notes": ["Charges from +2 to −4 were calculated, in a supercell of 60 atoms whose images lie 10.0 Å apart. There, at one mean-value k-point, away from Γ, VASP relaxed 37 defect structures with PBEsol, and then, with r²SCAN, the best at each charge that the defect held. A relaxation stops, often at its first step in the second functional, once it is predicted to gain under 4 meV more in the first or 8 meV in the second, and that gain is counted. One that runs out of steps may have up to 50 meV left. The size correction (after Kumagai and Oba) uses a static permittivity of 67 to 90 by axis.", "The remaining notes are on the crystal's structure and ground state.", "With spin–orbit coupling a gap in r²SCAN is usually too narrow, so it needn't be nearer the real one than the gap without."], "caution": "Some of these results are doubtful; see the notes after them.", "values": {"host_band_gap_eV": 3.9, "stable_charges": [2, 1, 0, -1], "transition_levels": [{"charges": "+2/+1", "above_valence_band_eV": 0.18, "below_conduction_band_eV": 3.72}, {"charges": "+1/0", "above_valence_band_eV": 1.21, "below_conduction_band_eV": 2.69}, {"charges": "0/-1", "above_valence_band_eV": 2.55, "below_conduction_band_eV": 1.35}]}, "structure": {"origin_choice": 2, "cell": {"a": 5.121, "c": 11.621}, "sites": [["Bi", "4a", 0, 0.25, 0.125], ["V", "4b", 0, 0.25, 0.625], ["O", "16f", 0.1391, 0.0011, 0.7037]], "relaxed_in": "r²SCAN", "starting_structure": "a measured one from the Crystallography Open Database"}, "ground_state": {"method": "r²SCAN", "program": "our DFT code", "energy_above_hull_meV_per_atom": 0, "magnetic_order": "none"}, "notes_on_the_results": {"notes": ["VASP then ran DD-RSH-CAM on four of the defect's structures and on the perfect cell, with the atoms held. Those are the states that were stable in r²SCAN or might become so, and the hybrid hasn't tested any other charge. The valence-band top is the perfect cell's highest level, moved by r²SCAN's step from its k-point to the true top, and the gap of 3.9 eV is DD-RSH-CAM's by our DFT code. These values leave out spin–orbit coupling, which narrows the ground state's gap by 0.14 eV. DD-RSH-CAM's share of exact exchange falls from 100% at short range to 16% at long range, which is the inverse of the crystal's electronic permittivity, and is half way between at 0.4 Å. Where a band edge is made of d levels whose shell isn't full, DD-RSH-CAM's gap can be far too wide: by 1 to 3 eV in the monoxides from MnO to NiO (Liu et al., 2020, J. Phys.: Condens. Matter 32, 015502). In our tests it is 0.7 eV too wide in TiO₂, whose shell is empty, and in LiCoO₂, whose cobalt has no moment, it is 6.5 eV where HSE06 gives 4.2. Our DFT code then ran each of VASP's DD-RSH-CAM supercells again, with its own PAW files, starting from VASP's spins, and sought no other spin. The hybrid's energies and forces, the potentials for its size corrections and the perfect cell's levels are all our DFT code's. VASP's runs give only the shapes and heights of the defect's orbitals, which decide whether a state counts, and the atoms' shares of the spin.", "As the Fermi level rises through the gap, the defect's charge goes from +2 to +1, then 0, then −1. (+2/+1) lies 0.18 eV above the valence-band top and 3.72 eV below the conduction-band bottom. (+1/0) lies 1.21 eV above the valence-band top and 2.69 eV below the conduction-band bottom. (0/−1) lies 2.55 eV above the valence-band top and 1.35 eV below the conduction-band bottom.", "At a charge of +2, it has 6 O at 1.79 to 2.07 Å, where Bi had 8 O at 2.43 to 2.47 Å (of which 2 O are now 3.11 Å away), and lies 0.5 Å off the site, and 2 O atoms have moved 0.8 to 0.9 Å towards the defect's site. At a charge of +1, with one unpaired electron and 85% of the atoms' spin on one V, it has 6 O at 1.83 to 2.04 Å, where Bi had 8 O at 2.43 to 2.47 Å (of which 2 O are now 3.14 Å away), and lies 0.5 Å off the site, and 2 O atoms have moved 0.6 to 0.8 Å towards the defect's site. At a charge of 0, with two unpaired electrons and 92% of the atoms' spin on one V, it has 7 O at 2.00 to 2.57 Å, where Bi had 8 O at 2.43 to 2.47 Å (of which 1 O is now 2.88 Å away), and lies 0.3 Å off the site. At a charge of −1, with three unpaired electrons and 86% of the atoms' spin on one V, it has 5 O at 2.02 to 2.44 Å, where Bi had 8 O at 2.43 to 2.47 Å (of which 3 O are now 2.64 to 3.00 Å away), and lies 0.5 Å off the site.", "At a charge of +2, DD-RSH-CAM leaves a force of 1.9 eV/Å, net of any in the perfect cell, on an atom, so that state might gain up to some tenths of an eV by relaxing.", "Where V has a partly filled d or f shell, its levels are less sure, since its structures and spins are r²SCAN's, and a hybrid too can misplace such a shell. That near the valence-band top, and at so high a charge, (+2/+1) may not lie in the gap at all, given the error of the correction for the cell's size.", "Places off the site weren't searched at a charge of +2, and so small an ion may lie lower at one. Only the nearest neighbours are listed, so longer bonds may be left out.", "The remaining notes are on the crystal's structure and ground state.", "The crystal's relaxation began in space group C2/c with 12 atoms in the primitive cell, and ended within 0.03 Å of the higher symmetry of space group I4_1/a.", "Without spin–orbit coupling, a wide gap in r²SCAN of an oxide of Bi is typically within about 10% of the measured edge of absorption."]}, "run_times": {"this_property": ["Our DFT code, r²SCAN DFPT permittivity and Born charges with their ground state (12 atoms, 128 k-points, further k-points of its own for the field's response): 12 s on 16 vCPUs (AMD EPYC).", "Our DFT code, RPA@r²SCAN dielectric matrix at one q-point with its ground state (12 atoms, 9 k-points, 636 empty bands, 150 eV screening cutoff): 10 s on 16 vCPUs (AMD EPYC).", "Our DFT code, DD-RSH-CAM single point (12 atoms, 75 k-points): 40 s on 16 vCPUs (AMD EPYC).", "Our DFT code, DD-RSH-CAM's screened stand-in single point with band energies (12 atoms, 75 k-points, bands at 5 k-points): 59 s on 16 vCPUs (AMD EPYC).", "Our DFT code, r²SCAN single point (12 atoms, 75 k-points): 6 s on 4 vCPUs (AMD EPYC).", "Our DFT code, HSE06 single point with band energies (12 atoms, 75 k-points, bands at 5 k-points): 73 s on 16 vCPUs (AMD EPYC).", "Our DFT code, r²SCAN single point with band energies (12 atoms, 128 k-points, bands at 4 k-points): 7 s on 4 vCPUs (AMD EPYC).", "Our DFT code, r²SCAN DFPT Γ-point phonons, permittivity and Born charges with their ground state (12 atoms, 128 k-points, further k-points of its own for the field's response): 29 s on 16 vCPUs (AMD EPYC).", "Our DFT code, r²SCAN DFPT Γ-point phonons with their ground state (12 atoms, 432 k-points): 52 s on 16 vCPUs (Intel Xeon).", "pydefect, finite-size charge corrections, 41 runs: 2 to 4 s each on 4 vCPUs, summing to 1.8 min.", "Our DFT code, DD-RSH-CAM single point of a supercell, 5 runs (60 atoms, 1 k-point): from 2.9 min to 24 min (spin-polarised) on 4 vCPUs (Intel Xeon), summing to 72 min.", "Its runs, timed or not, include those on the perfect crystal, and the semilocal search for the defect's structures."]}}